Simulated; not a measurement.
{"formula": "BaSrTe2", "space_group": "R-3m", "property": "Seebeck coefficient against doping and temperature", "of": {"carriers": "holes"}, "method": {"name": "Boltzmann equation at a constant relaxation time, on r²SCAN's bands with spin–orbit coupling and without rVV10", "program": "The DFT code and BoltzTraP2 26.3.1", "known_error": "In our only tests with gaps over 1 eV in r²SCAN, on three oxides and TiCoSb, whose gaps reach 2.2 eV, it fell short of all 14 measured coefficients, typically by a third."}, "notes": ["BoltzTraP2 interpolated the bands from 196 k-points that symmetry leaves distinct, and misses further points near the edges by about 1 meV.", "Each mass is that of one parabolic band with as many holes and the same conductivity or Seebeck coefficient.", "The values without an axis are for grains of all orientations side by side.", "While one sign of carrier conducts, the coefficient depends on how the relaxation time changes with energy, and not on its length. The second set of values has scattering in proportion to the density of states, which in doped crystals missed measurements by more, nearly always falling short, and sometimes had the wrong sign.", "The highest power factor is sought among the dopings of 10¹⁷ to 10²¹ per cm³ that give the coefficient the carriers' own sign, and leave the Fermi level within 0.5 eV of the gap.", "Doping only moves the Fermi level in the static crystal's bands, which is crude at 10²¹ per cm³. Phonon drag and polarons are left out, and whether the crystal can be so doped or so heated isn't calculated.", "The remaining notes are on the crystal's structure and ground state.", "The gap in r²SCAN+rVV10 is typically 20 to 30% too narrow, by our tests.", "With spin–orbit coupling a gap in r²SCAN+rVV10 is usually too narrow, so it needn't be nearer the real one than the gap without."], "caution": "Some of these results are doubtful; see the notes after them.", "structure": {"cell": {"a": 4.836, "c": 23.716}, "sites": [["Ba", "3a", 0, 0, 0], ["Sr", "3b", 0, 0, 0.5], ["Te", "6c", 0, 0, 0.2457]], "relaxed_in": "r²SCAN+rVV10", "starting_structure": "a calculated one from the Alexandria database"}, "values": {"net_doping_per_cm3": [1e+18, 1e+19, 1e+20, 1e+21], "seebeck_coefficient_microvolt_per_K": {"300 K": [471, 277, 111, 34], "600 K": [569, 372, 187, 67], "900 K": [630, 433, 243, 98]}, "seebeck_coefficient_with_scattering_by_density_of_states_microvolt_per_K": {"300 K": [397, 212, 69, 5], "600 K": [501, 306, 128, 13], "900 K": [558, 361, 172, 27]}, "seebeck_coefficient_by_axis_microvolt_per_K": {"a": {"300 K": [473, 278, 111, 34], "600 K": [569, 372, 187, 69], "900 K": [631, 433, 243, 102]}, "c": {"300 K": [466, 275, 112, 34], "600 K": [569, 372, 188, 64], "900 K": [630, 432, 242, 90]}}, "conductivity_over_relaxation_time_1e18_per_ohm_m_s": {"300 K": [0.05, 0.5, 4.7, 33], "600 K": [0.045, 0.45, 4.3, 32], "900 K": [0.041, 0.4, 3.9, 30]}, "conductivity_over_relaxation_time_by_axis_1e18_per_ohm_m_s": {"a": {"300 K": [0.05, 0.5, 4.7, 33], "600 K": [0.045, 0.45, 4.3, 32], "900 K": [0.041, 0.4, 3.9, 30]}, "c": {"300 K": [0.051, 0.5, 4.6, 35], "600 K": [0.045, 0.45, 4.3, 33], "900 K": [0.041, 0.41, 3.9, 30]}}, "undoped_seebeck_coefficient_microvolt_per_K": {"900 K": -309}, "undoped_seebeck_coefficient_with_scattering_by_density_of_states_microvolt_per_K": {"900 K": -295}, "undoped_seebeck_coefficient_by_axis_microvolt_per_K": {"a": {"900 K": -312}, "c": {"900 K": -304}}, "undoped_conductivity_over_relaxation_time_1e18_per_ohm_m_s": {"900 K": 0.00019}, "undoped_conductivity_over_relaxation_time_by_axis_1e18_per_ohm_m_s": {"a": {"900 K": 0.00019}, "c": {"900 K": 0.00019}}, "undoped_carriers_of_each_sign_per_cm3": {"900 K": 1700000000000000.0}, "fermi_level_below_the_valence_band_top_eV": {"300 K": [-0.07, -0.01, 0.09, 0.34], "600 K": [-0.21, -0.08, 0.06, 0.32], "900 K": [-0.37, -0.19, 0.01, 0.3]}, "conductivity_mass_in_electron_masses": {"300 K": [0.56, 0.57, 0.6, 0.84], "600 K": [0.62, 0.63, 0.65, 0.87], "900 K": [0.69, 0.7, 0.72, 0.93]}, "seebeck_mass_in_electron_masses": {"300 K": [0.84, 0.85, 0.88, 1.1], "600 K": [0.9, 0.9, 0.93, 1.2], "900 K": [0.96, 0.97, 0.99, 1.2]}, "highest_power_factor_over_relaxation_time_1e10_W_per_m_K2_s": {"300 K": 5.9, "600 K": 16, "900 K": 30}, "doping_at_that_power_factor_per_cm3": {"300 K": 7e+19, "600 K": 2e+20, "900 K": 5e+20}, "seebeck_coefficient_at_that_power_factor_microvolt_per_K": {"300 K": 134, "600 K": 129, "900 K": 128}, "gap_of_these_bands_eV": 1.73}, "ground_state": {"method": "r²SCAN+rVV10", "program": "dft", "energy_above_hull_meV_per_atom": 7, "magnetic_order": "none"}, "notes_on_the_results": {"notes": ["The bands have a gap of 1.73 eV, against a gap of 1.99 eV without spin–orbit coupling.", "Within 0.3 eV of their top, the valence bands have maxima at Γ (one valley) and at Γ (one valley, 0.02 eV lower).", "The undoped values hang on the gap, and the coefficient above all on the assumption that electrons and holes have the same relaxation time. At 900 K they hold only for a perfect crystal, since a real one's defects can outnumber so few carriers. At 900 K the coefficient can be tens of μV/K off, since the sums count no state over 18 kT from the Fermi level. At 300 and 600 K the gap is too wide for the sums to give them."]}, "run_times": {"this_property": ["r²SCAN single point, 2 runs (4 atoms): 6 s (64 k-points) and 8 s (256 k-points) on 4 vCPUs (AMD EPYC).", "r²SCAN single point with band energies, 2 runs (4 atoms, 64 k-points): 7 s (bands at 9 k-points) and 10 s (bands at 48 k-points) on 4 vCPUs (AMD EPYC).", "r²SCAN+SOC single point with band energies (4 atoms, 64 k-points, bands at 35 k-points): 13 s on 4 vCPUs (AMD EPYC).", "r²SCAN+SOC single point with band energies, 2 runs (4 atoms, 64 k-points): 13 s (bands at 99 k-points) and 13 s (bands at 102 k-points) on 16 vCPUs (AMD EPYC).", "BoltzTraP2, band interpolation and Boltzmann transport (4 atoms, 5 bands, 196 irreducible k-points): 5 s on 4 vCPUs (AMD EPYC).", "BoltzTraP2, band interpolation and search for valleys (4 atoms, 5 bands, 196 irreducible k-points): 3 s on 4 vCPUs (AMD EPYC).", "Together these used 10 vCPU-minutes."]}}